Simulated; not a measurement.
{"formula": "Na4AgF5", "space_group": "Immm", "property": "point defect", "of": {"defect": "interstitial Na"}, "method": {"name": "HSE06 supercell at one k-point, with the atoms held where r²SCAN left them after a search in PBEsol, and corrected for its size", "program": "VASP 6.6.1, with our DFT code for the band gap and the permittivities, and pydefect 0.10.1 for the correction"}, "notes": ["Charges from +1 to −1 were calculated, in a supercell of 60 atoms whose images lie 9.8 Å apart. There, at one mean-value k-point, away from Γ, VASP relaxed seven defect structures with PBEsol, and then, with r²SCAN, the best at each charge that the defect held. A relaxation stops, often at its first step in the second functional, once it is predicted to gain under 4 meV more in the first or 8 meV in the second, and that gain is counted. One that runs out of steps may have up to 50 meV left. The size correction (after Kumagai and Oba) uses a static permittivity of 5.4 to 6.7 by axis.", "A charge more negative than 0 would be unusual for this defect, and isn't counted.", "Only its likeliest places were calculated, so a lower one may have been missed. Only the nearest neighbours are listed, so longer bonds may be left out.", "The remaining notes are on the crystal's structure and ground state.", "r²SCAN puts Cu's and Ag's filled d levels too high, so such a compound's gap is typically 1 to 2 eV too narrow, and can close."], "caution": "Some of these results are doubtful; see the notes after them.", "structure": {"cell": {"a": 3.266, "b": 4.675, "c": 16.746}, "sites": [["Na", "4i", 0, 0, 0.2043], ["Na", "4i", 0, 0, 0.3977], ["Ag", "2a", 0, 0, 0], ["F", "2d", 0.5, 0, 0.5], ["F", "4j", 0.5, 0, 0.1116], ["F", "4j", 0.5, 0, 0.3012]], "relaxed_in": "r²SCAN", "starting_structure": "a calculated one, made by putting other elements into a structure from the Materials Project or the Crystallography Open Database and relaxing it with the learned potential PET-OMat"}, "values": {"host_band_gap_eV": 3.68, "stable_charges": [1, 0], "further_charges_may_be_stable": true, "transition_levels": [{"charges": "+1/0", "above_valence_band_eV": 2.97, "below_conduction_band_eV": 0.71}]}, "ground_state": {"method": "r²SCAN", "program": "our DFT code", "energy_above_hull_meV_per_atom": 15, "magnetic_order": "none"}, "notes_on_the_results": {"notes": ["VASP then ran HSE06 on three of the defect's structures and on the perfect cell, with the atoms held. Those are the states that were stable in r²SCAN or might become so, and the hybrid hasn't tested any other charge. The valence-band top is the perfect cell's highest level, moved by r²SCAN's step from its k-point to the true top, and the gap of 3.7 eV is HSE06's by our DFT code.", "As the Fermi level rises through the gap, the defect's charge seems to go from +1 to 0, then −1. (+1/0) lies 2.97 eV above the valence-band top and 0.71 eV below the conduction-band bottom. (0/−1) isn't settled, and came out 3.29 eV above the valence-band top and 0.39 eV below the conduction-band bottom.", "Counting from the valence-band top, the study from r²SCAN's energies, in the same gap, has (+1/0) at 2.10 eV. That study's energy at a charge of 0 isn't plain r²SCAN's, whose self-interaction tends to spread a carrier. The trapped electron's energy is taken from its orbital, as calculated in the same structure without that carrier. Not all of that study's levels are settled.", "At a charge of +1, it has 4 F at 2.05 to 2.10 Å, 3 Na at 2.45 Å and 1 Ag at 2.50 Å. At a charge of 0, with one unpaired electron and 37% of the atoms' spin on one Ag, it has 4 F at 2.06 to 2.16 Å and 3 Na at 2.50 Å. At a charge of −1, it has 4 F at 2.07 to 2.21 Å and 1 Na at 2.52 Å, and 3 Ag atoms have moved 0.6 to 0.8 Å off their sites.", "With self-interaction taken out, the study in r²SCAN traps an electron 1.58 eV from the conduction-band bottom, at a charge of 0. Methods can differ by half an eV or more on such a carrier, even on one structure.", "At a charge of −1 the defect has more electrons than its kind usually holds. The extra electrons may be trapped on the host's atoms beside it, and no run shows whether they would be lower if trapped far away.", "No starting structure put a second electron into the first one's distortion, so a state with two may lie lower than any here, which would deepen its level or add one.", "HSE06 often makes so wide a gap too narrow, by a few tenths of an eV or, in the widest, by over 2 eV, so levels may lie further from one edge or both than is given, and one just inside the true gap may be missed."], "on_the_method": {"known_error": "This sort of defect wasn't checked systematically, but donors' levels deeper than 0.1 eV were 0.3 eV from measured ones on average, and anion vacancies' 0.5 eV."}}, "run_times": {"this_property": ["Our DFT code, r²SCAN single point (10 atoms, 80 k-points): 6 s on 4 vCPUs (Intel Xeon).", "Our DFT code, HSE06 single point with band energies (10 atoms, 100 k-points, bands at 1 k-point): 17 s on 16 vCPUs (AMD EPYC).", "Our DFT code, r²SCAN single point with band energies (10 atoms, 200 k-points, bands at 4 k-points): 12 s on 4 vCPUs (Intel Xeon).", "Our DFT code, r²SCAN DFPT Γ-point phonons, permittivity and Born charges with their ground state (10 atoms, 80 k-points, further k-points of its own for the field's response): 33 s on 16 vCPUs (Intel Xeon).", "pydefect, finite-size charge corrections, 13 runs: 2 to 3 s each on 4 vCPUs, summing to 28 s.", "Its runs, timed or not, include those on the perfect crystal, and the semilocal search for the defect's structures."]}}